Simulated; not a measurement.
{"what": "The passage of one Ir atom through monolayer 1T-ZrS₂ with one S vacancy in the upper face.", "series": ["Metals through monolayer 1T-ZrS₂ with one S vacancy in the upper face (the metal changes)", "Ir through openings in monolayer 1T-ZrS₂ (the opening changes)", "Ir through sheets with one chalcogen vacancy in the upper face (the sheet changes)"], "method": "Plane-wave PAW DFT in our DFT code, with a smooth cutoff about 570 eV, Gaussian smearing of 0.01 eV, a dipole correction and a search for lower electronic states at each minimum and top. Structures, and every value that names no other method, are from r²SCAN+rVV10 on Γ alone, at its own lattice constant. The values of HSE06+rVV10, rev-vdW-DF2, RPBE are single points at those structures, and not their own minima or saddles. HSE06's rVV10 has our DFT code's own fitted damping. RPBE has no dispersion. Each value under energies includes the change that r²SCAN+rVV10 gave on a Γ-centred 3×3 k-mesh. The periodic cell is neutral, with one guest, and the sheet free-standing, with no substrate, metal film or field. Energies are static, with no zero-point or thermal terms, and with collinear spin and no spin–orbit coupling.", "search": "The learned potential PET-MAD-S 1.6 proposed the structures: it dropped the atom on up to ten spots of each face (or of one, where they're alike) and put it at 16 random places in the sheet, all within 2.7 Å of the defect's middle, and relaxed 14 ways through, of which 1 had its minima relaxed in DFT. The minima and tops given here were then relaxed in r²SCAN+rVV10, with every atom free and the cell fixed, the tops by a climbing elastic band. The atom was also dropped into the widest channel in r²SCAN+rVV10 itself. The path is the lowest over all those hops, which may be joined through copies by symmetry. Hops that looked far lower than the highest weren't climbed. No path was tried on which the atom stays behind in place of one of the sheet's, so a lower route may exist.", "lab_check": "The barriers are unchecked, as we found no measured one for a metal's passage through a known opening. Against related measurements, mostly on supported sheets or bulk crystals, r²SCAN+rVV10 missed two of our marks. Taking a top under the free atom's energy plus 0.3 eV as passable, it gave 4 of 5 reported outcomes (3 of them inferred with DFT's help), but not the only one that was blocked, Au at bilayer silica. For K on graphene it gave a binding 46% (0.46 eV) stronger, and a height just over 7% lower, than those on graphite, against marks of 25% and 7%. It met our marks on 6 bond lengths in graphene's holes (1.2% off on average; 4 are EXAFS fits of N-doped carbon powders) and on adatoms' sites and magnetism (5 of 6 right, but not Co's site).", "known_errors": "The search can miss a lower path or minimum. A second one, with other random starts and twice the effort, moved 5 of 58 random cases' barriers by over 0.1 eV: one down by 0.4 eV (53%), and four up by 8 to 14%. Another learned potential led DFT to a barrier over 0.1 eV lower in 2 of 27 (by 4 to 5%), and to such a deeper minimum in 1 of 28 (by 7% of its binding). Cells about twice as large moved 10 barriers by 0.05 eV on average (1.5% of their mean, but 45% of the smallest), and their binding energies by up to 7%, though the cases that depend most on the k-mesh weren't among them. In 4 cases VASP, on the same structures, differed by up to 0.02 eV in the barrier (at most 8%) and up to 0.13 eV in the binding energy (29% of that one).", "definitions": "A minimum counts if the guest has pulled none of the sheet's atoms from its place and lies within 3.5 Å of the defect's axis, or else only where no other was found. A landing is the lowest such one that an atom dropped from that side relaxed into, which can lie within the sheet, or at which the proposed paths stopped at over 1.9 Å from the middle on that side, if the way from there has the same top. A barrier is the path's top over that landing, so it leaves out the energy to get away again afterwards. The binding energy is the free atom's and the empty sheet's, less that of the deepest minimum that counts, which needn't lie on the path. A height is over the sheet's middle plane, as that lies about the atom. The solid metal is fcc Ir.", "empty_sheet": {"cell": "Zr16S31", "unstrained_lattice_constant_A": 3.678, "faces_are_alike": false, "widest_straight_channel_radius_to_the_nuclei_A": 2.06, "cell_moment_muB": {"r²SCAN+rVV10": 0.0, "HSE06+rVV10": 0.0, "rev-vdW-DF2": 0.0, "RPBE": 0.0}, "highest_filled_and_lowest_empty_level_from_the_upper_vacuum_eV": {"r²SCAN+rVV10": [-5.3, -5.15], "HSE06+rVV10": [-5.33, -5.0]}, "about": "This is the lowest form that was found from starts near the plain cut. One whose atoms have hopped to other sites could be lower.", "largest_move_as_the_opening_relaxed_A": 0.44}, "free_atom_moment_muB": {"r²SCAN+rVV10": 3.0, "HSE06+rVV10": 3.0, "rev-vdW-DF2": 3.0, "RPBE": 3.0}, "energies": {"barrier_from_above_eV": {"r²SCAN+rVV10": 1.45, "HSE06+rVV10": 1.36, "rev-vdW-DF2": 1.35, "RPBE": 1.55}, "barrier_from_below_eV": {"r²SCAN+rVV10": 1.94, "HSE06+rVV10": 2.01, "rev-vdW-DF2": 1.93, "RPBE": 2.14}, "binding_energy_eV": {"r²SCAN+rVV10": 6.63, "HSE06+rVV10": 6.63, "rev-vdW-DF2": 6.76, "RPBE": 5.66}, "top_over_the_free_atom_eV": {"r²SCAN+rVV10": -4.7, "HSE06+rVV10": -4.63, "rev-vdW-DF2": -4.83, "RPBE": -3.52}, "deepest_minimum_over_the_solid_metal_eV": {"r²SCAN+rVV10": 0.95}, "top_over_the_solid_metal_eV": {"r²SCAN+rVV10": 2.89}, "deepest_minimum_over_an_adatom_on_the_perfect_sheet_eV": {"r²SCAN+rVV10": -1.38, "HSE06+rVV10": -1.5, "rev-vdW-DF2": -1.13, "RPBE": -1.09}, "top_over_an_adatom_on_the_perfect_sheet_eV": {"r²SCAN+rVV10": 0.56, "HSE06+rVV10": 0.51, "rev-vdW-DF2": 0.8, "RPBE": 1.05}}, "agreement": {"barrier_from_above": "The 4 functionals span 0.20 eV (14% of r²SCAN+rVV10's value), and agree on the sign.", "binding_energy": "The 4 functionals span 1.10 eV (17% of r²SCAN+rVV10's value), and agree on the sign.", "top_over_the_free_atom": "The 4 functionals span 1.31 eV (28% of r²SCAN+rVV10's value), and agree on the sign."}, "rates": {"about": "log₁₀ of the passages a second of an atom at the upper landing, by Arrhenius's law with an assumed, and not calculated, attempt frequency of 10¹³ per second. It leaves out getting away on the far side, and the atom's leaving by easier ways.", "at_100_C": {"r²SCAN+rVV10": -6.6, "HSE06+rVV10": -5.4, "rev-vdW-DF2": -5.2, "RPBE": -7.9, "spread_in_decades": 2.7}, "at_400_C": {"r²SCAN+rVV10": 2.1, "HSE06+rVV10": 2.8, "rev-vdW-DF2": 2.9, "RPBE": 1.4, "spread_in_decades": 1.5}}, "landing_from_above": {"height_A": 1.57, "nearest_neighbours_A": {"S": [2.52], "Zr": [2.52, 2.6, 2.78]}, "guest_hirshfeld_moment_muB": 0.58, "guest_bader_charge_e": -0.82, "sheet_bonds_opened": ["S–Zr from 2.59 to 3.22 Å"], "largest_move_of_a_sheet_atom_A": 0.6, "cell_moment_muB": {"r²SCAN+rVV10": 1.0, "HSE06+rVV10": 1.0, "rev-vdW-DF2": 1.0, "RPBE": 1.0}, "highest_filled_and_lowest_empty_level_from_the_upper_vacuum_eV": {"r²SCAN+rVV10": [-6.66, -5.55], "HSE06+rVV10": [-6.93, -5.27]}}, "landing_from_below": {"height_A": -1.42, "nearest_neighbours_A": {"S": [2.3, 2.3, 2.3], "Zr": [2.71, 2.71, 2.71]}, "guest_hirshfeld_moment_muB": 0.0, "guest_bader_charge_e": -0.48, "largest_move_of_a_sheet_atom_A": 0.31, "cell_moment_muB": {"r²SCAN+rVV10": 1.0, "HSE06+rVV10": 1.0, "rev-vdW-DF2": 1.0, "RPBE": 1.0}, "about_the_moments": "On the finer k-mesh r²SCAN+rVV10 gives the cell 0.56 μB, so these moments, and the splitting of any levels, come partly from the coarser one.", "highest_filled_and_lowest_empty_level_from_the_upper_vacuum_eV": {"r²SCAN+rVV10": [-5.41, -5.27], "HSE06+rVV10": [-5.45, -5.13]}}, "top_of_the_path": {"height_A": 0.25, "nearest_neighbours_A": {"S": [2.42], "Zr": [2.47, 2.47, 2.54]}, "guest_hirshfeld_moment_muB": 0.53, "guest_bader_charge_e": -0.77, "largest_move_of_a_sheet_atom_A": 0.59, "cell_moment_muB": {"r²SCAN+rVV10": 1.0, "HSE06+rVV10": 1.0, "rev-vdW-DF2": 1.0, "RPBE": 1.0}, "highest_filled_and_lowest_empty_level_from_the_upper_vacuum_eV": {"r²SCAN+rVV10": [-5.97, -5.27], "HSE06+rVV10": [-6.09, -5.12]}, "energy_of_bending_the_sheet_alone_eV": 1.52}, "path": {"about": "From above to below, in r²SCAN+rVV10, without the finer mesh. Energies count from the landing from above, and the images' include the smearing's entropy.", "steps": [{"minimum_eV": 0.0, "height_A": 1.57, "nearest_neighbours_A": {"S": [2.52], "Zr": [2.52, 2.6, 2.78]}}, {"hop": "climbed", "top_eV": 1.02, "images_height_A": [1.57, 1.6, 1.51, 1.6, 1.54, 1.47], "images_eV": [0.0, 0.19, 0.55, 1.02, 0.21, 0.02], "images_cell_moment_muB": [1.0, 1.0, 1.0, 1.0, 1.0, 1.0]}, {"minimum_eV": 0.02, "height_A": 1.47, "nearest_neighbours_A": {"S": [2.27, 2.27], "Zr": [2.39, 2.86, 2.97]}}, {"hop": "climbed", "top_eV": 1.1, "images_height_A": [1.47, 1.54, 1.56, 1.2, 0.83, 0.86], "images_eV": [0.02, 0.12, 0.35, 1.1, 0.73, 0.53], "images_cell_moment_muB": [1.0, 1.0, 1.0, 1.0, 1.0, 1.0]}, {"minimum_eV": 0.53, "height_A": 0.86, "nearest_neighbours_A": {"S": [2.33, 2.36, 2.59], "Zr": [2.48, 2.76, 2.84]}}, {"hop": "climbed", "top_eV": 1.56, "images_height_A": [0.86, 1.06, 1.12, 1.17, 1.15, 1.12, 0.25, -0.92, -1.42], "images_eV": [0.53, 0.6, 0.25, 0.14, 0.14, 0.57, 1.56, 0.16, -0.46], "images_cell_moment_muB": [1.0, 1.0, 1.0, 1.0, 1.0, 1.0, 1.0, 1.0, 1.0], "its_dips_relaxed": [{"minimum_eV": 0.14, "height_A": 1.16, "nearest_neighbours_A": {"Zr": [2.58, 2.58, 2.59]}}]}, {"minimum_eV": -0.46, "height_A": -1.42, "nearest_neighbours_A": {"S": [2.3, 2.3, 2.3], "Zr": [2.71, 2.71, 2.71]}}], "crosses_this_far_from_the_axis_A": 0.0}, "structures": {"about": "Cartesian positions in Å, from r²SCAN+rVV10, of the guest and of 24 of the sheet's atoms about its way.", "cell": [[14.714, 0.0, 0.0], [-7.357, 12.742, 0.0], [0.0, 0.0, 17.0]], "empty": ["Zr -2.12 1.22 -0.30", "S -1.79 -1.03 -1.42", "S -1.84 3.08 1.37", "S -3.85 2.22 -1.59", "Zr 0.00 -2.44 -0.30", "S 1.75 -3.13 1.37", "S 0.00 -4.44 -1.59", "Zr 2.12 1.22 -0.30", "S 3.59 0.05 1.37", "S 1.79 -1.03 -1.42", "Zr 0.00 4.25 0.01", "S 1.84 3.08 1.37", "S 0.00 2.06 -1.42", "S -1.85 5.32 -1.41", "Zr 3.68 -2.12 0.01", "S 3.68 -4.26 -1.41", "S 5.53 -1.05 -1.41", "S 3.85 2.22 -1.59", "S 1.85 5.32 -1.41", "S -3.59 0.05 1.37", "S -5.53 -1.05 -1.41", "Zr -3.68 -2.12 0.01", "S -1.75 -3.13 1.37", "S -3.68 -4.26 -1.41"], "landing_from_above": ["Ir 0.52 0.00 1.41", "Zr -1.69 1.04 0.08", "S -1.87 -1.04 -1.43", "S -1.74 3.17 1.48", "S -3.67 2.10 -1.29", "Zr 0.06 -2.01 -0.04", "S 1.84 -3.24 1.42", "S 0.01 -4.30 -1.46", "Zr 1.79 1.05 -0.60", "S 3.04 -0.07 1.37", "S 1.88 -1.21 -1.74", "Zr 0.02 4.27 -0.06", "S 1.83 3.07 1.22", "S -0.17 2.22 -1.64", "S -1.90 5.34 -1.40", "Zr 3.64 -2.15 -0.06", "S 3.68 -4.30 -1.43", "S 5.50 -1.05 -1.38", "S 3.83 2.18 -1.61", "S 1.84 5.36 -1.48", "S -3.57 -0.01 1.54", "S -5.51 -1.02 -1.32", "Zr -3.62 -2.13 0.06", "S -1.78 -3.17 1.44", "S -3.68 -4.22 -1.41"], "landing_from_below": ["Ir 0.00 0.00 -1.58", "Zr -2.05 1.19 -0.28", "S -1.99 -1.15 -1.62", "S -1.83 3.08 1.37", "S -3.83 2.21 -1.56", "Zr 0.00 -2.37 -0.28", "S 1.75 -3.12 1.37", "S 0.00 -4.42 -1.56", "Zr 2.05 1.19 -0.28", "S 3.58 0.04 1.37", "S 1.99 -1.15 -1.63", "Zr 0.00 4.21 -0.05", "S 1.83 3.08 1.37", "S 0.00 2.30 -1.63", "S -1.88 5.36 -1.38", "Zr 3.65 -2.11 -0.05", "S 3.70 -4.31 -1.38", "S 5.58 -1.05 -1.38", "S 3.83 2.21 -1.56", "S 1.88 5.36 -1.38", "S -3.58 0.04 1.37", "S -5.58 -1.05 -1.38", "Zr -3.65 -2.11 -0.05", "S -1.75 -3.12 1.37", "S -3.70 -4.31 -1.38"], "top_of_the_path": ["Ir -0.04 -0.02 0.26", "Zr -2.16 1.25 0.29", "S -1.73 -1.00 -1.17", "S -1.85 3.36 1.53", "S -3.75 2.15 -1.41", "Zr 0.00 -2.50 0.29", "S 1.99 -3.28 1.53", "S -0.01 -4.32 -1.41", "Zr 2.02 1.16 -0.65", "S 3.58 0.12 1.20", "S 1.84 -1.24 -1.50", "Zr 0.02 4.22 -0.06", "S 1.89 3.04 1.20", "S -0.16 2.21 -1.50", "S -1.86 5.34 -1.45", "Zr 3.67 -2.09 -0.06", "S 3.69 -4.28 -1.45", "S 5.57 -1.09 -1.48", "S 3.95 2.28 -1.75", "S 1.84 5.37 -1.48", "S -3.83 0.01 1.62", "S -5.46 -1.06 -1.36", "Zr -3.64 -2.10 0.12", "S -1.91 -3.32 1.62", "S -3.65 -4.19 -1.36"]}, "run_times": ["relaxation with r²SCAN+rVV10 in our DFT code (3 atoms): 7 s on 8 vCPUs (AMD EPYC).", "starting structures, relaxed by the learned potential PET-MAD-S 1.6 (47 atoms): 32 s on 4 vCPUs (AMD EPYC).", "r²SCAN+rVV10 relaxations in our DFT code, with searches for lower electronic states, 26 runs (47 to 48 atoms): 45 to 472 s each on 16 vCPUs (AMD EPYC, Intel Xeon).", "a search for resting places and paths, by the learned potential PET-MAD-S 1.6 (48 atoms): 795 s on 8 vCPUs (AMD EPYC).", "r²SCAN+rVV10 climbing elastic band in our DFT code, with a search for lower electronic states at its top, 3 runs (48 atoms): 799 to 1,108 s each on 16 vCPUs (AMD EPYC).", "single points in our DFT code, with searches for lower electronic states, by r²SCAN+rVV10, rev-vdW-DF2, RPBE, 5 runs (1 to 48 atoms): 139 to 1,075 s each on 16 vCPUs (AMD EPYC, Intel Xeon).", "HSE06+rVV10 single point in our DFT code, started from r²SCAN+rVV10's, with searches for lower electronic states, 5 runs (1 to 48 atoms): 20 to 36 s each on one H200.", "single points in our DFT code, with searches for lower electronic states, by r²SCAN+rVV10 (47 atoms): 392 s on 16 vCPUs (AMD EPYC).", "r²SCAN+rVV10 relaxation of the solid metal in our DFT code (1 atoms): 9 s on 8 vCPUs (AMD EPYC)."]}